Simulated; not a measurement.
{"formula": "K3Ca2WO6", "space_group": "C2/m", "property": "magnetic ground state among collinear orders", "method": {"name": "r²SCAN+U (U = 3 eV on W)", "program": "dft", "known_error": "On oxides and halides with a U in our tests, it told rightly whether a magnet has a net moment or is an antiferromagnet in 158 of 184, missed measured ordered moments by 0.3 μB on average, and gave an order to 10 of 11 that really have none. Its competing phases and elements may have used any of our builds. Put on one zero, their energies agreed within 0.13 meV per atom in nine of ten, but about one magnetic run in fifty ended in another state."}, "notes": ["The moments are spins alone, and a site's is that within a sphere whose radius is about 0.4 of its atom's shortest bond. That holds only a third to three quarters of a 4d or 5d ion's spin.", "A label such as O2 counts that element's sites, in the structure's order.", "The values with spin–orbit coupling rest on a further run, with no atom moved and the spins started along c. All the others leave it out.", "The gap in r²SCAN+U may be too narrow, but a U on Mo or W can also open a gap in a crystal that is really a metal.", "The magnetic orders were compared without spin–orbit coupling, which is strong on W, and can change which is lowest.", "A U can give moments to a compound with one d electron that really has none, as it does the metal SrVO₃, and VO₂, whose ions really pair."], "caution": "Some of these results are doubtful; see the notes after them.", "structure": {"cell": {"a": 5.798, "b": 10.139, "c": 6.373, "beta": 107.84}, "sites": [["K", "2a", 0, 0, 0], ["K", "4g", 0, 0.3296, 0], ["Ca", "4h", 0, 0.1699, 0.5], ["W", "2d", 0, 0.5, 0.5], ["O", "4i", 0.2809, 0, 0.6781], ["O", "8j", 0.2109, 0.3525, 0.6865]], "relaxed_in": "r²SCAN+U (U = 3 eV on W)", "starting_structure": "a calculated one from the Alexandria database"}, "values": {"magnetic_order": "antiferromagnetic", "kind_of_order_is_decided_in_this_method": true, "net_moment_μB_per_formula_unit": 0.0, "site_moments_μB": {"W": [0.44, -0.44], "O2": [0.03, -0.03]}, "with_spin_orbit": {"sizes_of_spin_moments_μB": {"W": 0.42}}, "without_it_on_the_same_k_points": {"sizes_of_spin_moments_μB": {"W": 0.44}}, "list_of_orders": [{"order": "the ground state's order (spins opposed in none of the W–W pairs at 5.80 Å, none at 5.84 Å and all at 6.37 Å)", "energy_meV_per_magnetic_atom": -1.0}, {"order": "spins opposed in all of the W–W pairs at 5.80 Å, half at 5.84 Å and none at 6.37 Å", "energy_meV_per_magnetic_atom": -0.6}, {"order": "parallel spins", "energy_meV_per_magnetic_atom": 0}, {"order": "spins opposed in none of the W–W pairs at 5.80 Å, all at 5.84 Å and all at 6.37 Å", "energy_meV_per_magnetic_atom": 0.0}]}, "ground_state": {"method": "r²SCAN+U", "program": "dft", "energy_above_hull_meV_per_atom": 51}, "notes_on_the_results": {"notes": ["By their coarse meshes of k-points, the list's energies can be several meV off.", "The lowest calculated mixture of competing phases rests on the fitted energy of W, with which that metal's compounds are usually off by 0.1 eV for each of its atoms, and seldom by over 0.3. Alloys and other metal-rich compounds of W are left out in r²SCAN+U, and one of them might lower the mixture.", "Spins are parallel out to 5.84 Å, and opposed in all of the W–W pairs at 6.37 Å and in all at 7.18 Å. The spins form alternating (001) layers, 6.1 Å apart.", "This is the lowest state found from seven collinear starts. The list's distances and energies, per W, are from rougher runs with fewer k-points, on the structure relaxed from parallel spins. With the full k-points, and relaxed only where that promised a gain, this state lies 1.0 meV per W below parallel spins. Relaxing this order promised next to no gain, so its structure is the one to which the parallel start relaxed. The list leaves out further states, from +0.3 up.", "The electrons with a U may settle in several states, and this is the lowest that a search found in this cell. A run that starts from free atoms' orbitals, with high parallel spins, ends instead in another insulating state. That lies 6 meV per atom above the lowest state that a search of the orbitals finds, with both on a starting guess that a learned potential had relaxed and DFT hadn't."]}}